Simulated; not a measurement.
{"formula": "Hf3Mn2Rh", "space_group": "P4/mmm", "property": "plasma frequency and Fermi velocity", "method": {"name": "r²SCAN", "program": "The DFT code and BoltzTraP2 26.3.1", "known_error": "In our tests on 28 metals, its plasma frequencies missed the measured ones by 13% in the median and were mostly too high, most of all in the magnets Fe and FeSn, at 1.7 and 2.6 times the measured."}, "notes": ["BoltzTraP2 interpolated the bands from 216 irreducible k-points. The sums over the Fermi surface are at 300 K, without spin–orbit coupling. The plasma frequency is Drude's, unscreened. All electrons are taken to have one mean free path λ, which isn't calculated. Correlations that make electrons heavier are left out.", "These are the figures of the magnetic order that is given, and can change much with that order.", "The remaining notes are on the crystal's structure and ground state.", "r²SCAN can give a metal moments that are too large, or that the real one lacks, and can choose the wrong order."], "caution": "The crystal's structure or ground state is in some doubt; see the notes after the results.", "structure": {"cell": {"a": 3.18, "c": 9.552}, "sites": [["Hf", "1a", 0, 0, 0], ["Hf", "2g", 0, 0, 0.3238], ["Mn", "2h", 0.5, 0.5, 0.1678], ["Rh", "1d", 0.5, 0.5, 0.5]], "relaxed_in": "r²SCAN", "starting_structure": "a calculated one from the Alexandria database"}, "values": {"plasma_frequency_eV": 3.41, "rms_fermi_velocity_1e5_m_per_s": 3.32, "resistivity_times_mean_free_path_1e-16_ohm_m2": 16.1, "lowest_plasma_frequency_eV": 2.97, "highest_plasma_frequency_eV": 3.61, "resistivity_times_mean_free_path_along_best_axis_1e-16_ohm_m2": 13.6, "resistivity_times_mean_free_path_along_worst_axis_1e-16_ohm_m2": 25.2, "spin_polarisation_of_current_percent": -15}, "ground_state": {"method": "r²SCAN", "program": "dft", "energy_above_hull_meV_per_atom": 77, "magnetic_order": "ferromagnetic", "kind_of_order_is_decided_in_this_method": false}, "notes_on_the_results": {"notes": ["The plasma frequency is 3.61 eV in the ab plane and 2.97 along c, with a root mean square of 3.41.", "The resistivity times λ is 13.6 × 10⁻¹⁶ Ω m² in the ab plane and 25.2 along c, with a harmonic mean of 16.1.", "The mean plasma frequency is 2.22 eV for the majority spin and 2.59 eV for the minority spin, which add in squares. In these sums the two spins have 0.12 and 0.52 states per eV and atom, with root-mean-square velocities of 4.95 and 2.80 × 10⁵ m/s. With one relaxation time, the current's spin polarisation is 15%, in favour of the minority spin.", "The remaining notes are on the crystal's structure and ground state.", "The magnetic order is undecided, since the lowest states are too close to rank with confidence."]}, "run_times": {"this_property": ["r²SCAN single point with band energies, 3 runs (6 atoms, 1,024 k-points, spin-polarised): from 14 s (bands at 84 k-points) to 27 s (bands at 320 k-points) on 16 vCPUs (AMD EPYC), summing to 56 s.", "BoltzTraP2, band interpolation and Boltzmann transport, 2 runs (6 atoms): 8 s (12 bands, 84 irreducible k-points) and 9 s (13 bands, 216 irreducible k-points) on 4 vCPUs (Intel Xeon).", "Together these used 16 vCPU-minutes."]}}